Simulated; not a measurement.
{"formula": "Mg8Mn", "space_group": "I4/mmm", "property": "plasma frequency and Fermi velocity", "method": {"name": "r²SCAN", "program": "The DFT code and BoltzTraP2 26.3.1", "known_error": "In our tests on 28 metals, its plasma frequencies missed the measured ones by 13% in the median and were mostly too high, most of all in the magnets Fe and FeSn, at 1.7 and 2.6 times the measured."}, "notes": ["BoltzTraP2 interpolated the bands from 692 irreducible k-points. The sums over the Fermi surface are at 300 K, without spin–orbit coupling. The plasma frequency is Drude's, unscreened. All electrons are taken to have one mean free path λ, which isn't calculated. Correlations that make electrons heavier are left out.", "These are the figures of the magnetic order that is given, and can change much with that order.", "The remaining notes are on the crystal's structure and ground state.", "r²SCAN can give a metal moments that are too large, or that the real one lacks, and can choose the wrong order."], "values": {"plasma_frequency_eV": 6.28, "rms_fermi_velocity_1e5_m_per_s": 8.28, "resistivity_times_mean_free_path_1e-16_ohm_m2": 11.1, "lowest_plasma_frequency_eV": 6.05, "highest_plasma_frequency_eV": 6.73, "resistivity_times_mean_free_path_along_best_axis_1e-16_ohm_m2": 9.55, "resistivity_times_mean_free_path_along_worst_axis_1e-16_ohm_m2": 12.1, "spin_polarisation_of_current_percent": 26}, "structure": {"cell": {"a": 9.333, "c": 4.473}, "sites": [["Mg", "8h", 0.3378, 0.3378, 0], ["Mg", "8i", 0.3284, 0, 0], ["Mn", "2a", 0, 0, 0]], "relaxed_in": "r²SCAN", "starting_structure": "a calculated one from the Alexandria database"}, "ground_state": {"method": "r²SCAN", "program": "dft", "energy_above_hull_meV_per_atom": 53, "magnetic_order": "ferromagnetic"}, "notes_on_the_results": {"notes": ["The plasma frequency is 6.05 eV in the ab plane and 6.73 along c, with a root mean square of 6.28.", "The resistivity times λ is 12.1 × 10⁻¹⁶ Ω m² in the ab plane and 9.55 along c, with a harmonic mean of 11.1.", "The mean plasma frequency is 4.99 eV for the majority spin and 3.82 eV for the minority spin, which add in squares. In these sums the two spins have 0.21 and 0.27 states per eV and atom, with root-mean-square velocities of 9.91 and 6.73 × 10⁵ m/s. With one relaxation time, the current's spin polarisation is 26%, in favour of the majority spin."]}, "run_times": {"this_property": ["r²SCAN single point with band energies, 7 runs (9 atoms, 640 k-points, spin-polarised): from 17 s (bands at 48 k-points) to 31 s (bands at 692 k-points) on 16 vCPUs, summing to 2.8 min.", "BoltzTraP2, band interpolation and Boltzmann transport, 4 runs (9 atoms, 17 bands): from 23 s (110 irreducible k-points) to 27 s (282 irreducible k-points) on 4 vCPUs (AMD EPYC), summing to 1.7 min.", "Together these used 51 vCPU-minutes."]}}